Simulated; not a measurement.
{"formula": "Ca7HfN6", "space_group": "Ibam", "property": "band gap under pressure", "method": {"name": "r²SCAN, from cells of slightly less and more volume with the shape and atoms relaxed, at 0 K", "program": "dft", "known_error": "In our tests of r²SCAN on nine mostly stiff crystals without moments, the gap's dE/d ln V was on average 1.0 eV from the measured one and its dE/dP 7 meV per GPa, though a soft crystal's error per GPa can be many times that."}, "notes": ["The slopes leave out spin–orbit coupling, which can change them.", "The remaining notes are on the crystal's structure and ground state.", "The gap in r²SCAN is typically 20 to 30% too narrow, by our tests."], "structure": {"cell": {"a": 6.349, "b": 11.692, "c": 12.944}, "sites": [["Ca", "4a", 0, 0, 0.25], ["Ca", "8j", 0.2185, 0.0428, 0], ["Ca", "16k", 0.1148, 0.2727, 0.1219], ["Hf", "4b", 0.5, 0, 0.25], ["N", "8j", 0.1196, 0.8429, 0], ["N", "16k", 0.1979, 0.3923, 0.3283]], "relaxed_in": "r²SCAN", "starting_structure": "a calculated one from the Materials Project"}, "values": {"gap_slope_with_pressure_meV_per_GPa": 24.7, "gap_slope_with_log_volume_eV": -2.06, "least_direct_gap_slope_with_log_volume_eV": -1.26, "hydrostatic_bulk_modulus_GPa": 83.3}, "ground_state": {"method": "r²SCAN", "program": "dft", "energy_above_hull_meV_per_atom": 53, "band_gap_eV": 1.58, "band_gap_with_spin_orbit_eV": 1.58, "magnetic_order": "none"}, "notes_on_the_results": {"notes": ["With 2% less and more volume (steps of 0.02 in ln V), and the shape and atoms relaxed, the pressure changes by +1.73 and −1.60 GPa, which is a bulk modulus of 83.3 GPa. Each 1% of volume changes a by 0.25%, b by 0.22% and c by 0.53%.", "The r²SCAN gap changes by +38 meV when squeezed and by −45 meV when stretched, so dE/d ln V is −2.06 eV and dE/dP is 24.7 meV per GPa.", "The least direct gap changes by +23 meV when squeezed and by −28 meV when stretched, so its dE/d ln V is −1.26 eV and its dE/dP is 15.1 meV per GPa."]}, "run_times": {"this_property": ["r²SCAN relaxation in a fixed cell, 6 runs (28 atoms, 96 k-points): from 11 s (1 step) to 48 s (4 steps) on 16 vCPUs, summing to 2.5 min.", "r²SCAN single point with band energies, 3 runs (28 atoms, 24 k-points, bands at 40 k-points): 12 to 38 s each on 16 vCPUs, summing to 74 s.", "Together these used 60 vCPU-minutes."]}}